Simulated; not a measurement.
{"material": "amorphous SiO₂/largely crystalline HfO₂ with an oxide layer of 75% Ac and 25% Mg", "family": "dipole layers between amorphous silica and largely crystalline hafnia", "design": {"dopant": "Mg", "codopant": "Ac", "share": 75}, "added_cations_1e14_per_cm2": {"Ac": 5.44, "Mg": 1.81}, "method": "Learned potentials made this structure. NEP89 quenched the two films, and PET-MAD relaxed them, and then, with every mass set to 25 u, melted the middle of the stack at 5000 K, held it at 3200 K for 4.5 ps, cooled it to 1400 K in 9 ps and then to 100 K, and relaxed it. r²SCAN at 500 eV (PAW, Γ point, dipole correction) then relaxed it for up to 12 steps, towards 0.12 eV/Å. Atoms tagged 0 stayed where the potentials put them, and those tagged 2 moved as one body. The undoped stacks' and crystalline oxides' values were calculated beforehand in the DFT code, with the same PAW files. A threshold shift is the vacuum step of a blank, which is the same stack with a layer of HfO₂, less this stack's.", "check_against_measurements": "This method missed its check: for six elements, differences between mean shifts were 0.32 V off, where 0.25 was allowed and predicting no change gives 0.44. That supports a large change's direction, and not its size. The other quantities are unchecked. No measured shift was compared for Ac.", "limits": "There is no silicon channel, gate metal or fixed charge, and the layer was put at the interface by hand. The potentials have no explicit long-range electrostatics. PET-MAD's energies favour large dipoles more than r²SCAN's do, so it probably exaggerates differences between layers. The slab's free faces can set its gap. The melt's height is fixed by an assumed volume for each oxide, which the added thickness mostly repeats.", "note": "This is one small glass. Its step scatters from glass to glass by 0.6 to 1.2 V, depending on the layer, so only the mean of many is a prediction. A state's shares are as the DFT code divides it among the atoms, and another division would give other shares.", "zero_of_the_shifts": "The blank only adds HfO₂ to HfO₂, which should shift nothing, yet its vacuum step lies 0.26 ± 0.05 V from that of the stack with no layer, for an unknown cause. So the zero of these shifts is unsure by about that much, and those from the blank were mostly more negative than the measured ones.", "threshold_shift_of_all_cells_V": {"mean": -0.437, "standard_error": 0.076, "cells": 127, "mean_from_the_stack_with_no_layer": -0.168}, "r2SCAN": {"vacuum_step_hafnia_less_silica_eV": -2.027, "slab_gap_eV": 3.083, "highest_filled_state_shares": {"Si": 0.02, "O": 0.95, "Hf": 0.01, "Ac": 0.02, "Mg": 0.01}, "lowest_empty_state_shares": {"Si": 0.0, "O": 0.39, "Hf": 0.61, "Ac": 0.0, "Mg": 0.0}, "threshold_shift_V": 0.114, "largest_force_left_eV_per_angstrom": 0.098, "dopants": {"Ac": {"effective_coordination_number": 5.56, "oxygen_bond_angstrom": 2.545, "share_of_its_oxygens_on_Si": 0.44, "share_of_its_oxygens_on_Hf": 0.56}, "Mg": {"effective_coordination_number": 3.9, "oxygen_bond_angstrom": 1.952, "share_of_its_oxygens_on_Si": 0.12, "share_of_its_oxygens_on_Hf": 0.62}}, "Si_O_Si_bridges": 43, "oxygens_on_one_Si": 10, "O_O_bonds": 0}, "structure_from_the_learned_potentials": {"cell_angstrom": [10.5, 10.5, 30.0], "elements": "Si Si O O O O Si Si O Si Si Si O O Si O O O O O Si Si Si O Si Si O O Si Si O Si O O O O O Si Si O O O O O O O O O O O Si O Si O O O Si O O O Si O O O O O O O O Si Si O O O O O O O O Hf Hf O Hf Hf O O Hf O O Hf Hf O O O Hf O O O O O O O Hf O O Hf Hf Hf Hf O O Hf Hf O O O Hf Hf O O O O O O Hf O O Hf Hf O O O O Hf O O Hf O O O Hf O Hf O O Ac O Mg O O O Ac O O O O Mg O Ac O Ac Ac Ac", "tags": "0101000101110111110101010110000011101111000110111011010110100001100110101222221122222221122112121212111111122221122122211121221212122111112211111111111111111111111", "positions_angstrom": [[0.085, 1.847, 6.525], [1.003, 8.137, 9.565], [5.733, 1.923, 9.188], [1.37, 3.159, 11.927], [9.48, 2.924, 5.894], [9.494, 8.159, 6.465], [8.336, 3.964, 6.521], [7.228, 9.369, 11.745], [6.788, 7.422, 6.235], [2.637, 2.368, 11.248], [6.956, 1.79, 10.328], [1.119, 10.438, 11.694], [6.843, 3.628, 5.946], [3.46, 7.277, 12.059], [4.496, 8.344, 11.458], [3.704, 1.873, 12.368], [4.477, 9.718, 17.014], [10.17, 9.689, 17.343], [8.656, 5.58, 6.416], [5.708, 8.189, 18.484], [0.212, 9.227, 6.816], [0.415, 4.295, 11.247], [4.4, 2.756, 8.792], [9.582, 4.372, 12.242], [8.275, 7.118, 6.897], [8.652, 7.175, 10.005], [8.184, 8.549, 10.739], [4.267, 8.167, 5.454], [3.259, 9.254, 6.204], [3.869, 7.798, 8.572], [1.657, 8.867, 6.093], [5.261, 3.991, 6.207], [7.251, 4.988, 13.151], [8.074, 9.522, 13.14], [1.55, 6.202, 13.606], [4.216, 2.88, 5.582], [4.032, 9.863, 11.724], [3.608, 0.349, 12.942], [5.71, 8.623, 16.841], [3.464, 3.137, 10.077], [1.594, 2.156, 5.976], [10.28, 0.24, 6.329], [2.362, 7.375, 9.0], [4.756, 8.046, 9.892], [1.201, 9.009, 10.935], [8.092, 7.309, 8.517], [8.415, 1.574, 9.639], [1.849, 1.026, 10.722], [7.213, 3.233, 11.13], [3.715, 9.208, 7.774], [7.948, 4.593, 11.787], [10.113, 0.412, 12.124], [5.203, 6.975, 6.133], [8.061, 5.833, 10.715], [8.313, 3.641, 8.101], [5.991, 8.367, 12.134], [9.134, 0.251, 13.454], [0.012, 2.103, 8.126], [10.271, 7.12, 9.887], [4.516, 6.73, 7.572], [3.172, 1.799, 6.253], [5.078, 5.465, 5.507], [3.427, 1.845, 7.864], [1.465, 5.527, 11.138], [10.175, 3.776, 9.919], [3.462, 0.288, 5.696], [4.916, 3.97, 7.819], [2.0, 10.431, 13.112], [6.792, 0.382, 11.21], [9.313, 2.744, 8.995], [2.522, 5.917, 12.39], [0.502, 9.185, 8.434], [8.266, 1.544, 13.859], [4.306, 4.301, 22.734], [1.829, 2.545, 24.491], [4.638, 6.05, 24.545], [9.888, 2.543, 24.546], [1.829, 6.048, 24.492], [8.239, 9.525, 20.892], [9.221, 6.064, 18.825], [3.195, 9.547, 23.018], [7.078, 9.549, 24.49], [5.783, 7.796, 24.12], [0.532, 4.292, 24.121], [4.306, 0.798, 22.734], [1.778, 7.798, 22.533], [0.531, 7.794, 24.12], [2.496, 5.989, 20.739], [0.532, 9.701, 20.384], [0.534, 0.793, 24.121], [8.446, 9.546, 23.018], [5.718, 9.532, 20.645], [3.238, 5.173, 16.152], [9.558, 0.795, 22.733], [4.08, 2.392, 18.851], [7.028, 7.794, 22.533], [0.373, 2.36, 20.434], [1.829, 9.546, 24.491], [2.869, 0.636, 18.87], [7.08, 6.049, 24.493], [8.671, 6.055, 16.908], [3.012, 9.573, 20.921], [6.864, 4.447, 20.441], [3.927, 2.344, 16.897], [3.011, 2.524, 20.825], [1.767, 7.896, 20.391], [1.596, 4.115, 20.379], [3.194, 6.05, 23.019], [5.781, 0.796, 24.121], [4.637, 9.546, 24.545], [7.076, 2.546, 24.49], [4.296, 9.645, 19.172], [9.526, 9.387, 19.114], [9.889, 6.044, 24.543], [1.778, 4.297, 22.535], [1.097, 8.047, 15.811], [8.445, 2.544, 23.019], [8.445, 6.044, 23.018], [4.635, 2.55, 24.546], [8.642, 0.817, 19.05], [0.61, 4.69, 16.053], [8.757, 2.77, 16.735], [9.556, 4.292, 22.734], [7.766, 2.58, 20.876], [3.195, 2.549, 23.018], [7.028, 0.796, 22.534], [0.812, 2.181, 17.739], [5.78, 4.298, 24.122], [9.602, 2.63, 18.559], [7.026, 4.298, 22.535], [8.259, 6.061, 20.79], [1.778, 0.799, 22.534], [9.556, 7.795, 22.731], [6.818, 7.833, 20.386], [8.184, 7.896, 18.862], [0.178, 7.424, 19.282], [7.097, 0.706, 20.416], [0.04, 4.564, 19.209], [4.307, 7.798, 22.732], [9.888, 9.544, 24.545], [1.657, 0.843, 20.486], [8.024, 4.306, 18.795], [2.074, 3.454, 16.599], [5.391, 7.208, 16.131], [4.357, 0.279, 14.339], [5.2, 5.372, 14.346], [10.054, 10.282, 14.679], [1.678, 6.257, 15.469], [3.026, 8.035, 18.86], [2.696, 4.0, 18.676], [5.387, 3.826, 19.25], [4.244, 5.988, 18.232], [5.582, 0.996, 19.061], [5.703, 6.179, 20.346], [3.648, 4.812, 12.697], [6.197, 3.761, 15.751], [7.648, 4.364, 16.838], [7.002, 9.422, 16.309], [9.951, 3.218, 14.595], [1.532, 2.218, 15.142], [9.246, 8.165, 15.685], [1.742, 10.32, 15.983], [6.057, 1.344, 15.687]]}, "structure_after_r2SCAN": {"cell_angstrom": [10.5, 10.5, 30.0], "elements": "Si Si O O O O Si Si O Si Si Si O O Si O O O O O Si Si Si O Si Si O O Si Si O Si O O O O O Si Si O O O O O O O O O O O Si O Si O O O Si O O O Si O O O O O O O O Si Si O O O O O O O O Hf Hf O Hf Hf O O Hf O O Hf Hf O O O Hf O O O O O O O Hf O O Hf Hf Hf Hf O O Hf Hf O O O Hf Hf O O O O O O Hf O O Hf Hf O O O O Hf O O Hf O O O Hf O Hf O O Ac O Mg O O O Ac O O O O Mg O Ac O Ac Ac Ac", "tags": "0101000101110111110101010110000011101111000110111011010110100001100110101222221122222221122112121212111111122221122122211121221212122111112211111111111111111111111", "positions_angstrom": [[0.085, 1.847, 6.525], [1.003, 8.127, 9.56], [5.733, 1.923, 9.188], [1.368, 3.143, 11.912], [9.48, 2.924, 5.894], [9.494, 8.159, 6.465], [8.336, 3.964, 6.521], [7.248, 9.358, 11.729], [6.788, 7.422, 6.235], [2.65, 2.358, 11.24], [6.965, 1.783, 10.32], [1.142, 10.426, 11.668], [6.843, 3.628, 5.946], [3.479, 7.265, 12.102], [4.514, 8.318, 11.465], [3.71, 1.841, 12.348], [4.57, 9.696, 17.034], [10.315, 9.629, 17.349], [8.656, 5.58, 6.416], [5.858, 8.173, 18.473], [0.212, 9.227, 6.816], [0.441, 4.298, 11.213], [4.4, 2.756, 8.792], [9.614, 4.386, 12.209], [8.275, 7.118, 6.897], [8.662, 7.159, 9.998], [8.217, 8.536, 10.736], [4.267, 8.167, 5.454], [3.259, 9.254, 6.204], [3.869, 7.798, 8.572], [1.657, 8.867, 6.093], [5.261, 3.991, 6.207], [7.294, 4.998, 13.132], [8.103, 9.512, 13.121], [1.557, 6.032, 13.562], [4.216, 2.88, 5.582], [4.061, 9.844, 11.701], [3.63, 0.319, 12.928], [5.808, 8.618, 16.83], [3.465, 3.136, 10.068], [1.594, 2.156, 5.976], [10.28, 0.24, 6.329], [2.362, 7.375, 9.0], [4.756, 8.015, 9.894], [1.21, 8.989, 10.928], [8.092, 7.309, 8.517], [8.418, 1.563, 9.62], [1.866, 1.016, 10.698], [7.245, 3.218, 11.129], [3.715, 9.208, 7.774], [7.978, 4.588, 11.774], [10.136, 0.399, 12.092], [5.203, 6.975, 6.133], [8.066, 5.815, 10.687], [8.313, 3.641, 8.101], [6.019, 8.347, 12.122], [9.168, 0.238, 13.427], [0.012, 2.103, 8.126], [10.281, 7.097, 9.871], [4.516, 6.73, 7.572], [3.172, 1.799, 6.253], [5.078, 5.465, 5.507], [3.427, 1.845, 7.864], [1.512, 5.504, 11.07], [10.182, 3.781, 9.895], [3.462, 0.288, 5.696], [4.916, 3.97, 7.819], [2.023, 10.4, 13.076], [6.804, 0.364, 11.185], [9.313, 2.744, 8.995], [2.559, 5.856, 12.345], [0.502, 9.185, 8.434], [8.299, 1.534, 13.817], [4.395, 4.25, 22.738], [1.918, 2.495, 24.495], [4.727, 6.0, 24.549], [9.977, 2.493, 24.55], [1.918, 5.998, 24.496], [8.371, 9.469, 20.905], [9.355, 6.012, 18.802], [3.284, 9.497, 23.022], [7.167, 9.499, 24.494], [5.872, 7.746, 24.124], [0.62, 4.242, 24.125], [4.394, 0.748, 22.738], [1.867, 7.748, 22.537], [0.62, 7.744, 24.124], [2.604, 5.937, 20.775], [0.677, 9.657, 20.369], [0.623, 0.743, 24.125], [8.535, 9.496, 23.022], [5.85, 9.474, 20.66], [3.342, 5.134, 16.119], [9.647, 0.744, 22.737], [4.214, 2.336, 18.845], [7.117, 7.744, 22.537], [0.516, 2.32, 20.421], [1.918, 9.495, 24.495], [3.006, 0.59, 18.891], [7.169, 5.999, 24.497], [8.84, 6.018, 16.901], [3.143, 9.528, 20.94], [7.001, 4.397, 20.427], [4.073, 2.276, 16.916], [3.139, 2.476, 20.847], [1.905, 7.843, 20.377], [1.73, 4.067, 20.351], [3.283, 5.999, 23.022], [5.87, 0.746, 24.125], [4.726, 9.496, 24.549], [7.165, 2.495, 24.494], [4.429, 9.601, 19.182], [9.672, 9.328, 19.1], [9.978, 5.994, 24.547], [1.867, 4.246, 22.539], [1.178, 7.983, 15.736], [8.534, 2.493, 23.023], [8.534, 5.994, 23.022], [4.724, 2.5, 24.55], [8.803, 0.774, 19.07], [0.724, 4.576, 16.044], [8.887, 2.708, 16.696], [9.645, 4.242, 22.738], [7.883, 2.528, 20.908], [3.284, 2.499, 23.022], [7.117, 0.746, 22.538], [0.963, 2.099, 17.708], [5.869, 4.248, 24.126], [9.762, 2.577, 18.482], [7.114, 4.248, 22.539], [8.394, 6.013, 20.806], [1.867, 0.749, 22.537], [9.645, 7.745, 22.735], [6.954, 7.793, 20.361], [8.321, 7.847, 18.842], [0.309, 7.367, 19.305], [7.246, 0.662, 20.401], [0.184, 4.51, 19.175], [4.396, 7.748, 22.736], [9.977, 9.494, 24.549], [1.78, 0.802, 20.478], [8.145, 4.264, 18.776], [2.232, 3.396, 16.567], [5.465, 7.208, 16.125], [4.381, 0.22, 14.32], [5.23, 5.381, 14.312], [10.114, 10.314, 14.65], [1.736, 6.175, 15.43], [3.175, 7.976, 18.882], [2.826, 3.943, 18.668], [5.505, 3.765, 19.302], [4.417, 5.925, 18.185], [5.714, 0.952, 19.101], [5.86, 6.14, 20.316], [3.705, 4.768, 12.59], [6.273, 3.791, 15.789], [7.803, 4.326, 16.786], [7.091, 9.416, 16.278], [10.16, 3.129, 14.478], [1.76, 2.183, 15.092], [9.326, 8.169, 15.631], [1.907, 10.261, 15.946], [6.188, 1.348, 15.625]]}, "run_times": ["melt and quench of 2 cells with the learned potential PET-MAD, 64 runs (163 atoms): 2,132 to 4,833 s each on 4 vCPUs (AMD EPYC, Intel Xeon).", "r²SCAN relaxation, 127 runs (163 atoms): 269 to 2,180 s each on 16 vCPUs (AMD EPYC, Intel Xeon).", "HSE06 single point, 4 runs (163 atoms): 701 to 1,604 s each on 16 vCPUs (AMD EPYC, Intel Xeon)."]}